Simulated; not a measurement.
{"formula": "Rb2Ga2Sb2Se", "space_group": "C2/m", "property": "effective masses", "method": {"name": "r²SCAN+rVV10 without spin–orbit coupling or phonons, as the bare bands' conductivity masses, averaged over each edge's carriers at 300 K", "program": "The DFT code and BoltzTraP2 26.3.1"}, "notes": ["A carrier's mass is the harmonic mean over directions.", "The distance to the next band is the least at one k-point, among the states within 0.1 eV of the edge.", "Spin–orbit coupling on its heavy atoms can change the masses markedly.", "Coordinates of k are in the reciprocal axes of the conventional cell."], "caution": "Some of these results are doubtful; see the notes after them.", "structure": {"cell": {"a": 14.365, "b": 4.346, "c": 8.73, "beta": 122.19}, "sites": [["Rb", "4i", 0.4394, 0, 0.6717], ["Ga", "4i", 0.1888, 0, 0.0629], ["Sb", "4i", 0.1941, 0, 0.7532], ["Se", "2a", 0, 0, 0]], "relaxed_in": "r²SCAN+rVV10", "starting_structure": "a calculated one from the Alexandria database"}, "values": {"electron_mass_mₑ": 0.26, "electron_masses_by_direction_mₑ": {"along b": 0.12, "at 8° from the normal to the ab plane": 0.48, "at 8° from a": 0.79}, "electron_density_of_states_mass_mₑ": 0.53, "effective_density_of_conduction_states_at_300_K_per_cm3": 9.7e+18, "conduction_bottom_at": "near k = (1.12, 0, −0.25)", "distance_to_the_next_conduction_band_eV": 1.61, "hole_mass_mₑ": 0.39, "hole_masses_by_direction_mₑ": {"along b": 0.14, "at 8° from a": 2.1, "at 8° from the normal to the ab plane": 5.5}, "hole_density_of_states_mass_mₑ": 1.0, "effective_density_of_valence_states_at_300_K_per_cm3": 2.6e+19, "valence_top_at": "Γ", "distance_to_the_next_valence_band_eV": 0.25}, "ground_state": {"method": "r²SCAN+rVV10", "program": "dft", "energy_above_hull_meV_per_atom": 58, "magnetic_order": "none"}, "notes_on_the_results": {"notes": ["The gap of these bands, 0.23 eV, is well under HSE06's with spin–orbit coupling, 0.44, so a light band's mass is probably too light.", "The remaining notes are on the crystal's structure and ground state.", "In r²SCAN+rVV10, a gap as narrow as this crystal's is often half the real one, or less."], "on_the_method": {"known_error": "These bands' gap is far from HSE06's, which our tests don't cover, and a light band's mass can then be off by a factor of two or more."}}, "run_times": {"this_property": ["r²SCAN+rVV10 single point with band energies, 5 runs (7 atoms, 108 k-points): from 10 s (bands at 69 k-points) to 20 s (bands at 320 k-points) on 16 vCPUs, summing to 67 s.", "r²SCAN+rVV10 single point with band energies, 2 runs (7 atoms, 108 k-points): 12 s (bands at 1 k-point) and 23 s (bands at 55 k-points) on 4 vCPUs (Intel Xeon).", "BoltzTraP2, band interpolation and Boltzmann transport (7 atoms, 3 bands, 589 irreducible k-points): 24 s on 4 vCPUs (AMD EPYC).", "Together these used 22 vCPU-minutes."]}}